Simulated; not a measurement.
{"formula": "Ti2Pd", "space_group": "I4/mmm", "property": "electric field gradients and quadrupole couplings", "method": {"name": "r²SCAN", "program": "dft", "known_error": "In our tests on 74 crystals, 83 quadrupole couplings of various elements lay typically 10% from the measured ones, and within 25% four times in five, though small ones can be far off."}, "notes": ["The gradients are for atoms at rest. Vzz is the tensor's principal value of largest size. A coupling is the size of eQVzz/h, for the isotope's tabulated quadrupole moment Q (Stone, IAEA, INDC(NDS)-0833, 2021)."], "values": {"sites": {"Ti": {"Vzz_1e21_V_per_m2": 1.94, "asymmetry": 0.0, "Vzz_axis": "along c", "isotope": "49Ti", "quadrupole_coupling_size_MHz": 11.6, "highest_NQR_line_MHz": 2.48}, "Pd": {"Vzz_1e21_V_per_m2": null}}}, "structure": {"cell": {"a": 3.102, "c": 9.933}, "sites": [["Ti", "4e", 0, 0, 0.3359], ["Pd", "2a", 0, 0, 0]], "relaxed_in": "r²SCAN", "starting_structure": "a measured one from the Crystallography Open Database"}, "ground_state": {"method": "r²SCAN", "program": "dft", "energy_above_hull_meV_per_atom": 0, "magnetic_order": "none"}, "notes_on_the_results": {"notes": ["In 10²¹ V/m², Vzz comes out as −7.28 (asymmetry 0.00) at Pd. That isn't given as a value, since it's what is left of large parts that cancel, on which our codes have disagreed."]}, "run_times": {"this_property": ["r²SCAN single point with electric field gradients (3 atoms, 21,600 k-points): 10 s on 16 vCPUs (Intel Xeon).", "r²SCAN single point with electric field gradients (3 atoms, 9,000 k-points): 11 s on 4 vCPUs (AMD EPYC).", "Together these used 3.4 vCPU-minutes."]}}